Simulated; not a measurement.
{"formula": "AuOF", "space_group": "R-3", "property": "point defect", "of": {"defect": "F on O's site"}, "method": {"name": "DD-RSH-CAM supercell at one k-point, with the atoms held where r²SCAN left them after a search in PBEsol, and corrected for its size", "program": "VASP 6.6.1, with our DFT code for the band gap and the permittivities, and pydefect 0.10.1 for the correction"}, "notes": ["Charges from +1 to −1 were calculated, in a supercell of 72 atoms whose images lie 11.3 Å apart. There, at one mean-value k-point, away from Γ, VASP relaxed nine defect structures with PBEsol, and then, with r²SCAN, the best at each charge that the defect held. A relaxation stops, often at its first step in the second functional, once it is predicted to gain under 4 meV more in the first or 8 meV in the second, and that gain is counted. One that runs out of steps may have up to 50 meV left. The size correction (after Kumagai and Oba) uses a static permittivity of 4.9 to 5.1 by axis.", "Only the nearest neighbours are listed, so longer bonds may be left out.", "The remaining notes are on the crystal's structure and ground state.", "In our tests on compounds of Rh, Ir, Pd, Pt or Au with oxygen or a halogen, the gap in r²SCAN was typically 30 to 50% narrower than HSE06's, which may itself be too wide."], "caution": "Some of these results are doubtful; see the notes after them.", "structure": {"cell": {"a": 13.35, "c": 6.239}, "sites": [["Au", "18f", 0.0537, 0.4658, 0.1795], ["O", "18f", 0.0054, 0.5837, 0.1201], ["F", "18f", 0.0725, 0.2136, 0.7899]], "relaxed_in": "r²SCAN", "starting_structure": "a guess, made by putting other elements into another crystal's structure, and relaxing or resizing it with learned potentials"}, "values": {"host_band_gap_eV": 5.21, "stable_charges": [1, 0, -1], "transition_levels": [{"charges": "+1/0", "above_valence_band_eV": 3.34, "below_conduction_band_eV": 1.87}, {"charges": "0/-1", "above_valence_band_eV": 4.94, "below_conduction_band_eV": 0.26}]}, "ground_state": {"method": "r²SCAN", "program": "our DFT code", "energy_above_hull_meV_per_atom": 0, "magnetic_order": "none"}, "notes_on_the_results": {"notes": ["VASP then ran DD-RSH-CAM on three of the defect's structures and on the perfect cell, with the atoms held. Those are the states that were stable in r²SCAN or might become so, and the hybrid hasn't tested any other charge. The valence-band top is the perfect cell's highest level, moved by r²SCAN's step from its k-point to the true top, and the gap of 5.2 eV is DD-RSH-CAM's by our DFT code. These values leave out spin–orbit coupling, which narrows the ground state's gap by 0.03 eV. DD-RSH-CAM's share of exact exchange falls from 100% at short range to 25% at long range, which is the inverse of the crystal's electronic permittivity, and is half way between at 0.4 Å. Where a band edge is made of d levels whose shell isn't full, DD-RSH-CAM's gap can be far too wide: by 1 to 3 eV in the monoxides from MnO to NiO (Liu et al., 2020, J. Phys.: Condens. Matter 32, 015502). In our tests it is 0.7 eV too wide in TiO₂, whose shell is empty, and in LiCoO₂, whose cobalt has no moment, it is 6.5 eV where HSE06 gives 4.2.", "As the Fermi level rises through the gap, the defect's charge goes from +1 to 0, then −1. (+1/0) lies 3.34 eV above the valence-band top and 1.87 eV below the conduction-band bottom. (0/−1) lies 4.94 eV above the valence-band top and 0.26 eV below the conduction-band bottom.", "Counting from the valence-band top, the study from r²SCAN's energies, in HSE06's gap of 3.2 eV, has (+1/0) at 1.87 eV; (0/−1) at 2.82 eV. That puts (+1/0) 1.36 eV and (0/−1) 0.41 eV below HSE06's conduction-band bottom.", "At a charge of +1, it has 3 Au at 2.07 to 2.14 Å, where O had 3 Au at 1.98 to 2.01 Å. At a charge of 0, with one unpaired electron and 44% of the atoms' spin on one Au, it has 3 Au at 2.07 to 2.20 Å, where O had 3 Au at 1.98 to 2.01 Å. At a charge of −1, it has 3 Au at 2.10 to 2.20 Å, where O had 3 Au at 1.98 to 2.01 Å.", "At a charge of 0, DD-RSH-CAM leaves a force of 1.3 eV/Å, net of any in the perfect cell, on an atom, so that state might gain up to some tenths of an eV by relaxing."], "on_the_method": {"known_error": "This sort of defect wasn't checked systematically, but donors' levels deeper than 0.1 eV were 0.4 eV from measured ones on average, and anion vacancies' 0.2 eV."}}, "run_times": {"this_property": ["Our DFT code, r²SCAN DFPT permittivity and Born charges with their ground state (18 atoms, 54 k-points, further k-points of its own for the field's response): 25 s on 16 vCPUs (AMD EPYC).", "Our DFT code, RPA@r²SCAN dielectric matrix at one q-point with its ground state (18 atoms, 2 k-points, 1,339 empty bands, 150 eV screening cutoff): 31 s on 16 vCPUs (AMD EPYC).", "Our DFT code, DD-RSH-CAM single point (18 atoms, 32 k-points): 85 s on 16 vCPUs (AMD EPYC).", "Our DFT code, DD-RSH-CAM's screened stand-in single point with band energies (18 atoms, 32 k-points, bands at 2 k-points): 1.9 min on 16 vCPUs (AMD EPYC).", "Our DFT code, r²SCAN single point (18 atoms, 32 k-points): 9 s on 4 vCPUs (AMD EPYC).", "Our DFT code, HSE06 single point with band energies (18 atoms, 32 k-points, bands at 2 k-points): 71 s on 16 vCPUs (AMD EPYC).", "Our DFT code, r²SCAN single point with band energies (18 atoms, 80 k-points, bands at 4 k-points): 12 s on 4 vCPUs (AMD EPYC).", "Our DFT code, r²SCAN DFPT Γ-point phonons, permittivity and Born charges with their ground state (18 atoms, 54 k-points, further k-points of its own for the field's response): 44 s on 16 vCPUs (AMD EPYC).", "pydefect, finite-size charge corrections, 10 runs: 2 to 3 s each on 4 vCPUs (AMD EPYC), summing to 24 s.", "Its runs, timed or not, include those on the perfect crystal, and the semilocal search for the defect's structures."]}}